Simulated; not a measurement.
{"formula": "NaInP2O7", "space_group": "C2", "property": "spin–orbit splittings at the band edges", "method": {"name": "r²SCAN with spin–orbit coupling", "program": "dft", "known_error": "In our tests on 11 semiconductors with no atom heavier than tellurium, r²SCAN's split-off energies were typically 5% under the measured ones (in Carrier and Wei, arXiv:cond-mat/0403409), while its gaps are usually too narrow, and its spin splittings have had only one test against measurement (Sakano et al., arXiv:1205.3005)."}, "notes": ["The bands, and so the gap, were made self-consistent with spin–orbit coupling, with no atom moved.", "Coordinates of k are in the reciprocal axes of the conventional cell.", "The remaining notes are on the crystal's structure and ground state.", "The gap in r²SCAN is typically 20 to 30% too narrow, by our tests."], "structure": {"cell": {"a": 6.787, "b": 8.615, "c": 4.601, "beta": 101.32}, "sites": [["Na", "2a", 0, 0, 0], ["In", "2a", 0, 0.6178, 0], ["P", "4c", 0.2063, 0.288, 0.4155], ["O", "2b", 0, 0.2286, 0.5], ["O", "4c", 0.1429, 0.7998, 0.2943], ["O", "4c", 0.1753, 0.4432, 0.2586], ["O", "4c", 0.2472, 0.657, 0.7831]], "relaxed_in": "r²SCAN", "starting_structure": "a calculated one from the Alexandria database"}, "values": {"r²SCAN_gap_without_the_coupling_eV": 4.68, "r²SCAN_gap_with_the_coupling_eV": 4.68, "valence_top_at": "zone-boundary point k = (0, 0, 0.5)", "conduction_bottom_at": "Γ", "valence_spin_splitting_meV": 0, "valence_spin_splitting_coefficient_α_eV_Å": "under 0.05", "conduction_spin_splitting_meV": 0, "conduction_spin_splitting_coefficient_α_eV_Å": "under 0.05"}, "ground_state": {"method": "r²SCAN", "program": "dft", "energy_above_hull_meV_per_atom": 9, "magnetic_order": "none"}, "notes_on_the_results": {"notes": ["Without the coupling, neither edge is a threefold level that lies clear of the other bands, so no split-off energy is given.", "Spins at the valence edge: the band's two branches lie within 1 meV of each other. Near the zone-boundary point k = (0, 0, 0.5) they have no splitting that is linear in k, or one with a coefficient under 0.05 eV Å. The fit gives about 0.012, which is too small to be resolved here.", "Spins at the conduction edge: the band's two branches lie within 1 meV of each other. Near Γ they have no splitting that is linear in k, or one with a coefficient under 0.05 eV Å. The fit gives about 0.010, which is too small to be resolved here.", "The remaining notes are on the crystal's structure and ground state.", "The crystal lies 9 meV per atom above another structure of this formula, a measured one (COD 4000466) in space group P2_1/c."]}, "run_times": {"this_property": ["r²SCAN+SOC single point with band energies (11 atoms, 75 k-points, with a search for the band edges over many further k-points): 23 s on 16 vCPUs (Intel Xeon)."]}}